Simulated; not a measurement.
{"material": "P4/mmm TiAl(101) on Pm-3m NiAl(110)", "family": "joints between two conductors", "design": {"substrate": "NiAl", "film": "TiAl", "fit": 1}, "method": "One abrupt interface between two stoichiometric slabs in vacuum, at 0 K, with the film strained to the substrate. Indices are on the axes of each space group's standard setting. Each crystal was relaxed beforehand in r²SCAN+rVV10 in VASP. The learned potential PET-MAD ranked its faces and endings, and with D3 chose the arrangement, and but for magnetic metals and some other magnets set the film's thinning and inner displacements and each slab's far face, which DFT holds as they are. r²SCAN+rVV10 in our DFT code (PAW, 480 eV, dipole correction) relaxed up to 6 Å on each side of the interface, and the same atoms of each slab alone, for up to three pairs of endings. The values are those of the pair with the highest work of separation less the cost of its two cuts, which is the potential's less what the bare slabs gain in DFT.", "check_against_measurements": {"summary": "The works were compared with published values for 30 pairs. The 6 pairs of solid elements, whose values rest on estimated surface energies, were 0.27 J/m² off (root mean square), but the 24 of a metal on a carbide, nitride or boride, mostly measured as liquid drops and then raised by 28% (the median by which the solid metals' calculated surface energies exceed their liquids' measured surface tensions), were 1.3 J/m² too high on average, and their differences hardly beat predicting none (1.15 against 1.26 J/m²). The work functions of 41 faces, nearly all of elements, were 0.31 eV off, and 0.11 eV too low on average. Works between other compounds, and the distance, are unchecked. About a fifth of the library was added after this comparison: most of its magnets, ordered alloys and semimetals, every crystal of over 24 atoms, and those with Pr, Nd or a noble gas.", "properties": {"work of separation": {"bar": "missed, with an error in a change of 1.18 J/m², against a bar of 0.45 and 1.44 for predicting no change", "least_change_taken_as_resolved": "1.45 J/m²"}, "contact potential": {"bar": "missed, with an error in a change of 0.41 eV, against a bar of 0.30 and 0.82 for predicting no change", "least_change_taken_as_resolved": "0.45 eV"}}}, "warnings": ["Nothing tests how far the two crystals would react in time, or whether this interface could be grown. Other faces, endings or oxygen contents can give very different values."], "substrate": {"formula": "NiAl", "space_group": "Pm-3m", "lattice_lengths_A": [2.857, 2.857, 2.857], "face": "(110)", "cells_in_the_ending": 1, "outer_planes_before_relaxing": "NiAl, NiAl at 2.0 Å", "on_the_relaxed_bare_face": "each element's outermost atom lies at a depth of 0.0 Å for Al and 0.2 Å for Ni", "bare_work_function_eV": 4.94}, "film": {"formula": "TiAl", "space_group": "P4/mmm", "lattice_lengths_A": [2.806, 2.806, 4.061], "face": "(101)", "cells_in_the_ending": 1, "outer_planes_before_relaxing": "TiAl, TiAl at 2.3 Å", "on_the_relaxed_bare_face": "each element's outermost atom lies at a depth of 0.0 Å for Al and 0.1 Å for Ti", "note": "The lattice lengths are the unstrained crystal's, and the bare levels the strained film's.", "bare_work_function_eV": 4.4}, "fit": "5 cells of TiAl(101) on 6 of NiAl(110), with [10-1] along [1-11], in 69.3 Å² and 122 atoms; the film is strained by +0.2% and −0.2% in the plane and +0.2% along its normal", "values": {"work_of_separation_J_per_m2": 3.28, "shortest_distance_across_A": 2.36, "contact_potential_eV": -0.54}, "standard_errors": {}, "definitions": {"work_of_separation_J_per_m2": "The energy to part the interface into two relaxed slabs, with the film still strained.", "shortest_distance_across_A": "The shortest distance between an atom of the substrate and one of the film.", "contact_potential_eV": "The film's work function less the substrate's, on the bare faces that join."}, "search": ["the learned potential PET-MAD, with D3's dispersion, relaxed 32 placings, and has a work of separation of 3.45 J/m² for this one", "NiAl ends, before relaxing and in one cell of its face, in NiAl, NiAl at 2.0 Å", "TiAl ends, before relaxing and in one cell of its face, in TiAl, TiAl at 2.3 Å", "TiAl's (101) is (111) on the fcc-like axes that are often used for it"], "other_endings": [], "bonding": "shortest distance across 2.36 Å (Al–Ni, the film's atom first); contacts within 1.17 times their covalent radii and 0.7 Å of both atoms' shortest: Al–Ni 10.1 per nm² at 2.36–2.81 Å, Ti–Ni 10.1 per nm² at 2.48–3.19 Å, Ti–Al 10.1 per nm² at 2.55–2.90 Å, Al–Al 5.8 per nm² at 2.56–2.66 Å", "structure": {"cell_A": [[2.857, 4.041, 0.0], [-11.429, 8.082, 0.0], [0.0, 0.0, 35.84]], "symbols": "Ni Al Ni Al Ni Al Ni Al Ni Al Ni Al Ni Al Ni Al Ni Al Ni Al Ni Al Ni Al Ni Al Ni Al Ni Al Ni Al Ni Al Ni Al Ni Al Ni Al Ni Al Ni Al Ni Al Ni Al Ni Al Ni Al Ni Al Ni Al Ni Al Ni Al Ni Al Ni Al Ni Al Ni Al Ni Al Ni Al Ti Al Ti Al Ti Al Ti Al Ti Al Ti Al Ti Al Ti Al Ti Al Ti Al Ti Al Ti Al Ti Al Ti Al Ti Al Ti Al Ti Al Ti Al Ti Al Ti Al Ti Al Ti Al Ti Al Ti Al Ti Al", "substrate_atoms": 72, "positions_from_the_learned_potential_A": [[-8.57, 10.1, 7.22], [-7.14, 8.09, 7.08], [-8.57, 8.08, 9.19], [-7.14, 10.1, 9.14], [-8.57, 10.1, 11.16], [-7.14, 8.08, 11.17], [-8.57, 8.07, 13.19], [-7.15, 10.1, 13.18], [-8.57, 10.11, 15.25], [-7.15, 8.09, 15.22], [-8.48, 8.21, 17.31], [-7.07, 10.25, 17.2], [-5.71, 6.06, 7.22], [-4.29, 4.04, 7.08], [-2.86, 8.08, 9.19], [-4.29, 6.06, 9.14], [-5.71, 6.06, 11.16], [-4.29, 4.04, 11.17], [-5.72, 4.05, 13.19], [-4.28, 6.06, 13.19], [-5.72, 6.05, 15.17], [-4.28, 4.03, 15.24], [-2.94, 7.94, 17.31], [-4.37, 5.91, 17.21], [-8.57, 6.06, 7.22], [-4.29, 8.09, 7.08], [-5.72, 8.08, 9.19], [-7.14, 6.06, 9.14], [-5.71, 10.1, 11.16], [-4.29, 8.08, 11.17], [-5.72, 8.08, 13.19], [-7.14, 6.06, 13.17], [-5.72, 10.1, 15.16], [-4.28, 8.06, 15.22], [-5.72, 8.07, 17.2], [-7.16, 6.05, 17.15], [-2.86, 6.06, 7.22], [-1.43, 4.04, 7.08], [-2.86, 4.04, 9.19], [-1.43, 6.06, 9.14], [-2.86, 6.06, 11.16], [-1.43, 4.04, 11.17], [-2.88, 4.05, 13.19], [-1.46, 6.06, 13.16], [-2.86, 6.05, 15.25], [-1.4, 4.06, 15.17], [-2.65, 4.04, 17.29], [-1.34, 6.13, 17.19], [0.0, 2.02, 7.22], [-10.0, 8.09, 7.08], [2.86, 4.04, 9.19], [1.43, 2.02, 9.14], [0.0, 2.02, 11.16], [-10.0, 8.08, 11.17], [-11.41, 8.07, 13.18], [-9.97, 10.1, 13.16], [0.03, 2.01, 15.08], [-10.0, 8.09, 15.24], [2.65, 4.04, 17.28], [1.36, 1.94, 17.2], [-2.86, 2.02, 7.22], [1.43, 4.04, 7.08], [-0.0, 4.04, 9.19], [-1.43, 2.02, 9.14], [0.0, 6.06, 11.16], [1.43, 4.04, 11.17], [0.0, 4.04, 13.16], [-1.43, 2.02, 13.14], [-0.02, 6.07, 15.08], [1.4, 4.02, 15.17], [0.01, 4.04, 17.34], [-1.42, 2.03, 16.93], [-4.01, 8.1, 28.64], [-6.57, 6.9, 28.76], [-5.95, 5.36, 26.36], [-5.66, 8.19, 26.38], [-5.03, 6.66, 24.07], [-7.6, 5.45, 24.07], [-4.1, 7.97, 21.78], [-6.69, 6.75, 21.79], [-5.99, 5.29, 19.51], [-5.75, 8.06, 19.57], [-6.29, 9.71, 28.64], [-8.86, 8.52, 28.76], [-8.23, 6.98, 26.36], [-7.95, 9.81, 26.38], [-7.31, 8.28, 24.07], [-9.89, 7.07, 24.07], [-6.41, 9.57, 21.79], [-8.99, 8.34, 21.79], [-8.35, 6.81, 19.52], [-8.11, 9.6, 19.5], [-8.58, 11.33, 28.64], [0.29, 2.05, 28.76], [-10.52, 8.59, 26.36], [1.2, 3.34, 26.38], [-9.6, 9.89, 24.07], [-0.74, 0.6, 24.07], [-8.7, 11.17, 21.77], [0.16, 1.89, 21.76], [-10.58, 8.39, 19.49], [1.09, 3.22, 19.48], [0.56, 4.87, 28.64], [-2.0, 3.67, 28.76], [-1.37, 2.13, 26.36], [-1.09, 4.96, 26.38], [-0.46, 3.43, 24.07], [-3.03, 2.22, 24.07], [0.46, 4.73, 21.77], [-2.11, 3.51, 21.76], [-1.5, 1.96, 19.48], [-1.2, 4.76, 19.45], [-1.72, 6.48, 28.64], [-4.28, 5.28, 28.76], [-3.66, 3.74, 26.36], [-3.38, 6.57, 26.38], [-2.74, 5.04, 24.07], [-5.31, 3.83, 24.07], [-1.82, 6.34, 21.76], [-4.39, 5.14, 21.79], [-3.78, 3.68, 19.5], [-3.4, 6.52, 19.51]], "relaxed_positions_A": [[-8.57, 10.1, 7.22], [-7.14, 8.09, 7.08], [-8.57, 8.08, 9.19], [-7.14, 10.1, 9.14], [-8.57, 10.1, 11.16], [-7.14, 8.08, 11.17], [-8.57, 8.08, 13.21], [-7.15, 10.1, 13.2], [-8.58, 10.11, 15.27], [-7.15, 8.1, 15.24], [-8.47, 8.22, 17.36], [-7.08, 10.25, 17.23], [-5.71, 6.06, 7.22], [-4.29, 4.04, 7.08], [-2.86, 8.08, 9.19], [-4.29, 6.06, 9.14], [-5.71, 6.06, 11.16], [-4.29, 4.04, 11.17], [-5.72, 4.05, 13.21], [-4.28, 6.06, 13.2], [-5.72, 6.06, 15.2], [-4.27, 4.03, 15.26], [-2.94, 7.94, 17.35], [-4.36, 5.91, 17.24], [-8.57, 6.06, 7.22], [-4.29, 8.09, 7.08], [-5.72, 8.08, 9.19], [-7.14, 6.06, 9.14], [-5.71, 10.1, 11.16], [-4.29, 8.08, 11.17], [-5.71, 8.08, 13.19], [-7.14, 6.06, 13.19], [-5.71, 10.1, 15.19], [-4.28, 8.06, 15.24], [-5.71, 8.08, 17.24], [-7.15, 6.06, 17.19], [-2.86, 6.06, 7.22], [-1.43, 4.04, 7.08], [-2.86, 4.04, 9.19], [-1.43, 6.06, 9.14], [-2.86, 6.06, 11.16], [-1.43, 4.04, 11.17], [-2.87, 4.05, 13.2], [-1.46, 6.07, 13.17], [-2.85, 6.05, 15.28], [-1.4, 4.06, 15.2], [-2.63, 4.07, 17.35], [-1.33, 6.14, 17.21], [0.0, 2.02, 7.22], [-10.0, 8.09, 7.08], [2.86, 4.04, 9.19], [1.43, 2.02, 9.14], [0.0, 2.02, 11.16], [-10.0, 8.08, 11.17], [-11.41, 8.07, 13.2], [-9.97, 10.09, 13.17], [0.01, 2.01, 15.11], [-10.0, 8.09, 15.26], [2.64, 4.03, 17.3], [1.36, 1.94, 17.23], [-2.86, 2.02, 7.22], [1.43, 4.04, 7.08], [-0.0, 4.04, 9.19], [-1.43, 2.02, 9.14], [0.0, 6.06, 11.16], [1.43, 4.04, 11.17], [-0.0, 4.04, 13.16], [-1.43, 2.02, 13.15], [-0.01, 6.06, 15.09], [1.4, 4.02, 15.18], [0.01, 4.04, 17.39], [-1.42, 2.03, 16.96], [-4.01, 8.1, 28.69], [-6.57, 6.9, 28.82], [-5.95, 5.36, 26.41], [-5.67, 8.19, 26.44], [-5.03, 6.66, 24.12], [-7.6, 5.45, 24.12], [-4.12, 7.95, 21.82], [-6.7, 6.74, 21.83], [-6.01, 5.26, 19.54], [-5.77, 8.05, 19.6], [-6.3, 9.71, 28.69], [-8.86, 8.51, 28.82], [-8.24, 6.98, 26.41], [-7.95, 9.8, 26.44], [-7.32, 8.28, 24.12], [-9.89, 7.06, 24.12], [-6.43, 9.55, 21.83], [-8.99, 8.34, 21.83], [-8.36, 6.8, 19.55], [-8.11, 9.61, 19.53], [-8.58, 11.33, 28.69], [0.28, 2.05, 28.82], [-10.52, 8.59, 26.41], [1.19, 3.34, 26.44], [-9.6, 9.89, 24.12], [-0.75, 0.6, 24.12], [-8.71, 11.17, 21.81], [0.16, 1.89, 21.79], [-10.59, 8.41, 19.51], [1.1, 3.23, 19.51], [0.56, 4.87, 28.69], [-2.0, 3.67, 28.82], [-1.38, 2.13, 26.41], [-1.09, 4.96, 26.44], [-0.46, 3.43, 24.12], [-3.03, 2.22, 24.12], [0.45, 4.71, 21.81], [-2.12, 3.5, 21.81], [-1.51, 1.98, 19.51], [-1.2, 4.78, 19.49], [-1.73, 6.48, 28.69], [-4.29, 5.28, 28.82], [-3.66, 3.74, 26.41], [-3.38, 6.57, 26.44], [-2.75, 5.04, 24.12], [-5.32, 3.83, 24.12], [-1.83, 6.32, 21.8], [-4.4, 5.14, 21.84], [-3.79, 3.69, 19.53], [-3.41, 6.52, 19.54]], "largest_force_eV_per_A": 0.018}, "run_times": ["structure search with the learned potential PET-MAD and D3 (122 atoms): 215 s on 16 vCPUs (Intel Xeon).", "r²SCAN+rVV10 relaxation of a slab in our DFT code, 3 runs (50 to 122 atoms): 31 to 212 s each on 16 vCPUs (AMD EPYC, Intel Xeon).", "r²SCAN+rVV10 single point of a slab in our DFT code, 3 runs (50 to 122 atoms): 41 to 136 s each on 16 vCPUs (AMD EPYC, Intel Xeon)."]}